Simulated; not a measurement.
{"formula": "BaRuZnP", "space_group": "P4/nmm", "property": "Mössbauer parameters", "of": {"nucleus": "99Ru"}, "method": {"name": "r²SCAN", "program": "dft", "known_error": "In our tests its isomer shifts missed 11 measured ones by 0.06 mm/s on average, of a range of 1.9."}, "notes": ["The parameters are for atoms at rest. Velocities are for the γ ray of 89.4 keV. The coupling is eQVzz, for the excited level's tabulated quadrupole moment Q of +231 mb (Stone, IAEA, INDC(NDS)-0833, 2021).", "The isomer shift is against Ru metal, from the density at the nucleus by a straight line that is fitted to the measured shifts of 11 sites. Four of those are complex ions, which we calculated in salts of our own choice. We haven't compared this nucleus's calculated couplings with measured ones."], "structure": {"origin_choice": 2, "cell": {"a": 4.005, "c": 11.932}, "sites": [["Ba", "2c", 0.25, 0.25, 0.2459], ["Ru", "2a", 0.75, 0.25, 0], ["Zn", "2b", 0.75, 0.25, 0.5], ["P", "2c", 0.25, 0.25, 0.9021]], "relaxed_in": "r²SCAN", "starting_structure": "a calculated one from the Alexandria database"}, "values": {"sites": {"Ru": {"isomer_shift_mm_per_s": -0.36, "quadrupole_coupling_mm_per_s": 0.47, "Vzz_1e21_V_per_m2": 6.04, "asymmetry": 0, "Vzz_axis": "along c"}}}, "ground_state": {"method": "r²SCAN", "program": "dft", "energy_above_hull_meV_per_atom": 102, "magnetic_order": "none"}, "notes_on_the_results": {"notes": ["By Löwdin's projections, Ru's d orbitals hold 7.50 electrons, and dxy + dx²−y² − (dxz + dyz)/2 − dz² is −0.24, with z along the axis of Vzz. These counts move charge from anions to cations, so they compare only between sites with like neighbours, and to about 0.03 electron. A positive imbalance makes Vzz more positive, but uneven p orbitals, which aren't counted, often outweigh it."]}, "run_times": {"this_property": ["r²SCAN single point with electric field gradients (8 atoms, 2,000 k-points): 15 s on 16 vCPUs (AMD EPYC).", "r²SCAN single point with electric field gradients (8 atoms, 968 k-points): 24 s on 4 vCPUs (AMD EPYC).", "r²SCAN single point (8 atoms, 432 k-points): 19 s on 4 vCPUs (AMD EPYC).", "Together these used 6.9 vCPU-minutes."]}}